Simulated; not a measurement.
{"what": "One Xe atom of 14.3 eV hits bare Pt(111), at 45° from the normal, as an ion from a plasma would", "aimed_at": "point 7 of an evenly scattered sequence, travelling at 305° from the x axis", "series": "Other records change one of the energy, the projectile, the angle, the aim and the surface.", "method": "Born–Oppenheimer dynamics on r²SCAN forces from plane-wave PAW DFT in VASP, at a cutoff of 400 eV, with the PAW files Pt and Xe_GW, the Γ point, Gaussian smearing of 0.2 eV and no dipole correction. Our script moved the atoms by velocity Verlet, with a varying time step. The slab was relaxed in r²SCAN, to forces of 0.02 eV/Å, and starts at rest, with no thermal or zero-point motion. The Xe arrives as a neutral atom with 14.3 eV far from the surface, and stands for an ion that has been neutralised on its way in. The atoms at the slab's back are on weak springs, with friction and a mass of at least 16 daltons, so that they take up the shock as a deep solid would. Atoms over 5.5 Å to the side of the first contact have a weaker friction, which takes up what would have spread sideways, unless the projectile has touched them or they're off their sites. Spin-polarised states are tried as atoms come loose, but only for H and for those with two or more unpaired electrons when free, and not always for fast ones, which can be taken out from 1 Å beyond a bond's length. If a trial's state is lower, and the atom or group that gains the moment is loose, that gets the difference back as motion, having been pulled back by too high a state. Otherwise the difference is lost. Whatever comes clear of the slab is taken out of the cell, and its energy is corrected for the rest of its way by calculating it and the slab apart. The run ends 60 fs after the last atom had 1 eV or was on its way out, or at a limit of time or steps. It goes on for up to 510 fs after the hardest collision while a halogen, or a projectile heavier than He, is driven in and most of the energy is potential, since it may then rebound. If a bond has changed, an atom other than H is over 2 Å from its place, or the slab has gained or lost an atom, it's then relaxed with its back held, which is a sudden quench.", "surface": "The slab was cut from the bulk crystal, with 5 atomic layers. The lowest 2 are held at the bulk's places. For this impact it was repeated sideways, to 2.33 times the area. The cell is Pt₁₄₀, over 187 Å², and 9.0 Å thick. Here only 28 atoms count as its back, and the rest are free.", "known_errors": "This is one trajectory, and no yield or mean. The first collision changes smoothly with the aim and the energy, but what leaves and what damage stays can change wholly with a shift of a few tenths of an Å, as a real surface's vibrations would bring. The surface is undamaged, where one under a plasma is soon disordered. The electrons stay in their ground state, so an ion's neutralisation energy and any heating of the electrons are left out. The usual cells' sizes and frictions were tested with the learned potential NEP89 and a ZBL repulsion, on 780 impacts of Ar at 25 to 75 eV on 13 surfaces, against cells of about 800 to 1,500 atoms, which for the amorphous ones were wider but no deeper. The projectile's fate was the same in 97%, and the energy that it kept differed by a mean 0.4% of the impact's. Where either cell lost an atom off its top, both lost as many in about 70%. The counts of broken bonds differed by 28% of their mean. In r²SCAN this method passed our check against measured scattering and trapping of noble gases on Pt and W, which doesn't test damage or sputtering. For Xe of 4 to 14 eV on Pt(111), the 89 of 96 trajectories that left at the measured angles lost a mean 47% of their energy, against 53% measured at 800 K (Rettner, Barker and Bethune, Phys. Rev. Lett. 67, 2183 (1991), read off a later replot). Their mean error was 11% of the loss, and 34% of its larger changes, of which 94% had the right sign. That met the mark that we had set beforehand. Of He atoms of 8, 15 and 25 eV on W(100), in a narrower cell of 64 atoms with the c(2×2) reconstruction, 0 of 32, 4 of 32, 9 of 32 weren't reflected, which a thin slab and a short run overstate, against 1%, 6%, 20% measured (van Gorkum and Kornelsen, Radiat. Eff. 52, 25 (1980)). That met the mark that we had set beforehand.", "depths": "Depths count down from the host's top, which is the highest atom of its own elements in the slab at rest, outside any loose molecule, and are negative above that. Bonds are judged by distance.", "first_atoms_near_the_line_of_flight_in_r²SCAN": [{"atom": "Pt", "depth_Å": 0.0, "off_the_line_by_Å": 1.71, "bonded_to": "9 Pt", "its_shortest_bond_Å": 2.77, "Bader_charge_e": -0.05}, {"atom": "Pt", "depth_Å": 0.0, "off_the_line_by_Å": 0.47, "bonded_to": "9 Pt", "its_shortest_bond_Å": 2.77, "Bader_charge_e": -0.05}, {"atom": "Pt", "depth_Å": 2.33, "off_the_line_by_Å": 1.4, "bonded_to": "12 Pt", "its_shortest_bond_Å": 2.77, "Bader_charge_e": 0.04}, {"atom": "Pt", "depth_Å": 2.33, "off_the_line_by_Å": 1.86, "bonded_to": "12 Pt", "its_shortest_bond_Å": 2.77, "Bader_charge_e": 0.04}], "outcome_in_r²SCAN": "The Xe is reflected, and keeps 7.72 eV (54.0% of its energy). Nothing else leaves within 308 fs. No bond is left broken or new.", "the_trajectory_in_r²SCAN": {"fs": 308, "steps": 83, "the_projectile's_greatest_depth_Å": -1.65, "its_closest_approaches_Å": {"Pt": 2.1}, "what_came_clear": [{"what": "Xe", "through": "the top", "clear_after_fs": 249, "kinetic_energy_far_away_eV": 7.72, "degrees_from_the_normal": 45, "turned_by_degrees": 91, "cost_of_the_rest_of_its_way_when_taken_out_eV": 0.03}], "greatest_kinetic_energy_of_one_of_the_slab's_atoms_eV": {"Pt": {"in_the_trajectory": 2.68, "from_a_head-on_collision_of_two_free_atoms": 13.75}}, "where_the_energy_is_at_the_end_eV": {"the_motion_of_all_that_left": 7.72, "the_motion_of_all_that_stayed": 2.52, "potential_energy": 2.62, "taken_up_by_friction": 1.43, "lost_by_the_total's_error": 0.0}, "some_steps": {"columns": ["fs", "the projectile's depth, Å", "its kinetic energy, eV", "its nearest atom, Å", "the slab's kinetic energy, eV", "the potential energy, eV"], "rows": [[1.3, -4.37, 14.36, "Pt 4.44", 0.0, -0.06], [16.5, -3.87, 14.39, "Pt 3.99", 0.0, -0.1], [30.6, -3.41, 14.41, "Pt 3.65", 0.0, -0.11], [44.8, -2.95, 14.32, "Pt 3.15", 0.0, -0.02], [59.0, -2.49, 13.92, "Pt 2.64", 0.0, 0.37], [73.7, -2.06, 11.95, "Pt 2.22", 0.1, 2.25], [90.2, -1.74, 9.18, "Pt 2.16", 1.35, 3.77], [108.3, -1.65, 7.47, "Pt 2.14", 2.46, 4.37], [116.3, -1.69, 6.36, "Pt 2.10", 3.08, 4.87], [129.1, -1.88, 6.78, "Pt 2.29", 4.04, 3.45], [168.3, -2.78, 7.8, "Pt 3.42", 2.74, 3.66], [206.7, -3.71, 7.81, "Pt 4.13", 2.19, 3.99], [245.1, -4.64, 7.76, "Pt 4.74", 2.11, 3.66], [290.0, null, null, null, 2.34, 3.0]]}}, "the_hardest_collision": {"about": "The step with the greatest force on the projectile, before anything had left. Its potential energy counts from the slab at rest and the projectile far away, and is a single point in each method on r²SCAN's structures. ", "fs": 116.3, "depth_Å": -1.69, "nearest_atom": "Pt", "distance_Å": 2.1, "r²SCAN_force_eV_per_Å": 15.2, "the_projectile's_kinetic_energy_eV": 6.36, "potential_energy_eV": {"r²SCAN": 4.88, "r²SCAN+rVV10": 4.52, "PBEsol": 4.15, "RPBE": 5.95}, "the_methods'_spread": "1.80 eV, which is 13% of the impact's energy"}, "starting_structure": {"about": "36 atoms at and beneath the first contact, relaxed in r²SCAN. All places are in Cartesian Å, with x and y from the aim, and z from the host's top. The line of flight crosses x = y = 0 at z = 2.00.", "cell": [[14.422, 2.776, 0.0], [-9.615, 11.102, 0.0], [0.0, 0.0, 23.0]], "atoms": ["Pt -0.73 -0.32 0.00", "Pt -0.73 2.46 0.00", "Pt -3.13 1.07 0.00", "Pt 1.68 -1.71 0.00", "Pt -3.13 3.84 0.00", "Pt 4.08 2.46 0.00", "Pt 1.68 -4.48 0.00", "Pt 1.68 1.07 0.00", "Pt -3.13 -1.71 0.00", "Pt 1.68 3.84 0.00", "Pt -0.73 -3.09 0.00", "Pt -0.73 5.23 0.00", "Pt 4.08 -0.32 0.00", "Pt -5.54 -0.32 0.00", "Pt -5.54 2.46 0.00", "Pt -1.53 1.07 -2.33", "Pt 0.88 -0.32 -2.33", "Pt 0.88 2.46 -2.33", "Pt -1.53 -1.70 -2.33", "Pt -1.53 3.85 -2.33", "Pt -3.93 -0.32 -2.33", "Pt -3.93 2.46 -2.33", "Pt 3.28 1.07 -2.33", "Pt 0.88 -3.09 -2.33", "Pt 3.28 -1.70 -2.33", "Pt 0.88 5.24 -2.33", "Pt 3.28 3.85 -2.33", "Pt -3.93 -3.09 -2.33", "Pt -1.53 -4.48 -2.33", "Pt 0.07 1.07 -4.62", "Pt -2.33 -0.31 -4.62", "Pt -2.33 2.46 -4.62", "Pt 0.08 -1.70 -4.62", "Pt 0.08 3.85 -4.62", "Pt 2.48 -0.31 -4.62", "Pt 2.48 2.46 -4.62"]}, "run_times": ["r²SCAN relaxation in VASP (140 atoms): 4,048 s on 32 vCPUs (AMD EPYC).", "single points of a free atom or molecule in VASP, in several spin states (r²SCAN) (1 atoms): 139 s on 16 vCPUs (AMD EPYC).", "a leg of a r²SCAN trajectory in VASP (141 atoms): 9,358 s on 32 vCPUs (Intel Xeon).", "single points in VASP (r²SCAN, r²SCAN+rVV10, PBEsol, RPBE), 2 runs (140 to 141 atoms): 1,139 to 1,562 s each on 32 vCPUs (AMD EPYC, Intel Xeon).", "single points of a free atom or molecule in VASP, in several spin states (r²SCAN, r²SCAN+rVV10, PBEsol, RPBE) (1 atoms): 111 s on 16 vCPUs (AMD EPYC).", "r²SCAN single point in VASP, with Bader's charges by critic2 (140 atoms): 1,088 s on 32 vCPUs (Intel Xeon)."]}